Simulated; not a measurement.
{"formula": "Sc11Pd4Al9", "space_group": "Cmmm", "property": "optical response and colour of a metal", "method": {"name": "r²SCAN", "program": "dft", "known_error": "In our tests on 21 metals, its reflectance near 633 nm missed the measured one by 4 percentage points in the median, but by 19 to 28 in copper, TiN and AuAl₂, and in an earlier test by 38 in VN."}, "notes": ["The spectrum is that of independent particles, without local fields or spin–orbit coupling. The free electrons' damping isn't calculated, but taken as 0.1 eV. The transitions between bands are smeared by 0.1 eV, and their lifetimes, which would smooth peaks and dips, are left out.", "A reflectance is a flat surface's at normal incidence, and the colour is that of its mirror reflection in daylight. They and ε are means over polarisations. The film is free-standing and has that mean ε, and the sunlight is AM1.5G. The sphere is far smaller than the wavelength, and a value for a range is a mean over photon energy.", "The lowest plasmon is taken as the first energy at which ε₁ rises through zero with an ε₂ under 2, or under 5 if that zero is sharp. The strongest peak of energy loss can lie far higher. Over 8 eV ε₁ often grazes zero, so the plasmon can be many eV wide, and another zero could have counted. Its energy hasn't been tested against measurement."], "structure": {"cell": {"a": 13.517, "b": 20.364, "c": 3.297}, "sites": [["Sc", "2a", 0, 0, 0], ["Sc", "4g", 0.302, 0, 0], ["Sc", "4i", 0, 0.1599, 0], ["Sc", "4i", 0, 0.3694, 0], ["Sc", "8p", 0.2356, 0.1748, 0], ["Pd", "8q", 0.1551, 0.398, 0.5], ["Al", "2c", 0.5, 0, 0.5], ["Al", "8q", 0.1028, 0.2638, 0.5], ["Al", "8q", 0.1436, 0.0708, 0.5]], "relaxed_in": "r²SCAN", "starting_structure": "a calculated one from the Alexandria database"}, "values": {"unscreened_plasma_energy_of_free_electrons_eV": 2.7, "least_unscreened_plasma_energy_over_polarisations_eV": 1.52, "polarisation_of_plasmon_and_onset": "along c", "lowest_plasmon_eV": 13.54, "interband_onset_eV": null, "reflectance_percent": {"450 nm": 54, "550 nm": 57, "633 nm": 57, "650 nm": 57}, "permittivity_at_633_nm": {"ε1": -0.53, "ε2": 24}, "interband_ε2": {"0.5 eV": 53, "0.75 eV": 41, "1 eV": 33, "1.25 eV": 28, "1.5 eV": 26, "2 eV": 23, "3 eV": 12, "5 eV": 8.3}, "plasmonic_quality_−ε1/ε2_at_633_nm": 0.02, "colour_CIELAB": {"L*": 80, "a*": -1, "b*": 3, "C*": 3}, "sunlight_absorbed_by_an_opaque_piece_percent": 42, "daylight_through_a_10_nm_film_percent": 21, "width_of_hyperbolic_range_eV": 0.0, "absorption_of_a_small_sphere_in_water_um2_per_um3": {"400 to 700 nm": 16, "700 to 1350 nm": 5.1}, "mean_interband_ε2_from_800_to_2500_nm": 35}, "ground_state": {"method": "r²SCAN", "program": "dft", "energy_above_hull_meV_per_atom": 0, "magnetic_order": "none"}, "notes_on_the_results": {"notes": ["The free electrons' plasma energy is 2.70 eV (2.0 along a, 1.5 along b and 3.9 along c). The plasmon is given for light polarised along c, where the crystal conducts best. That polarisation's ε₁ first rises through zero at 1.17 eV, but with an ε₂ of 20 that is too damped to count as a plasmon. The lowest zero that is sharp, or has little loss, is the plasmon at 13.54 eV.", "Up to 8 eV, the mean ε₂ of the transitions between bands has a local peak of 10 at 5.5 eV. For light polarised along c, the ε₂ of the transitions between bands is already over 1 at 0.3 eV, the lowest energy that is looked at, so no onset is given. A clear window, in which it stays under 1 just above the plasmon, is looked for only where the plasmon lies under 5 eV.", "At 633 nm, by axis, ε is −2.6 + 21i along a, −2.1 + 23i along b and 3.1 + 28i along c.", "The absorption of a small sphere of it in water has no strong, clear peak between 0.5 and 5 eV, but rises to 50 μm² per μm³ by 5 eV. The sphere's plasmon needs ε₁ near −3.5 and a small ε₂.", "From 0.3 eV, the lowest energy that is looked at, to 1.25 eV, ε₁ is negative for one polarisation and positive for another, and that is the widest of several such stretches. But to count as hyperbolic it has to be larger in size than ε₂ in both, and no such range is 0.05 eV wide. Within that stretch it comes nearest at 0.48 eV, where ε is −1.8 + 57i along a, 32 + 66i along b and −78 + 61i along c."]}, "run_times": {"this_property": ["r²SCAN single point with independent-particle optics (24 atoms, 168 k-points, 84-point k-mesh for the optics, 320 bands, k·p interpolation between the k-points): 1.9 min on 16 vCPUs (AMD EPYC)."]}}